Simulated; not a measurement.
{"fragment": "BO", "formula": "BO", "face": "RuAl(100)", "about": "Part of a survey of atoms and small clusters of C, B, Si and P, some with N or O, which a precursor or co-reactant might leave in the thermal atomic layer deposition of RuAl on itself. The slab was cut from the crystal at rev-vdW-DF2's lattice (a = 2.993 Å), and is 8.8 Å thick, with its lowest 57% of atoms held and Al outermost. In rev-vdW-DF2 it had the lowest surface energy of 8 endings of 5 low-index faces that aren't polar, each in its smallest cell, at chemical potentials midway between those of the film's equilibria with its two neighbouring solids. In rev-vdW-DF2's tests of this slab with Cl, CO and an adatom, a finer k-mesh than the energies' moved an energy of adsorption by up to 0.02 eV (0.9%), a wider cell (where the site was the same) by 0.02 eV (0.9%), and more held layers by 0.02 eV (1.2%), where the percentages are of those energies' mean size.", "method": "Plane-wave PAW DFT. rev-vdW-DF2 made the structures and vibrations, from starts that learned potentials proposed, and r²SCAN+rVV10, optB88-vdW and RPBE are single points on those structures. optB88-vdW is close kin to rev-vdW-DF2, so their agreement shows little, and RPBE has no dispersion, so it binds large fragments too weakly. A star marks what is adsorbed. Each fragment is alone in its cell on a clean face, where a film that grows is crowded and rough. Energies are electronic, with no zero-point energy unless they say so. The slab is Al48Ru36, with its lowest 48 atoms held, in a cell of 1.07 nm² by 25 Å, with a dipole correction. Its k-mesh is 2×2 shifted for structures and 3×3 for energies, which are extrapolated from a Gaussian smearing of 0.2 eV. Each energy had a search for lower electronic states. rev-vdW-DF2's also tested for a magnet, and the other methods have spin only where it found one. Free molecules and solids were relaxed in rev-vdW-DF2 too, in cells and meshes of their own, and each method has one cutoff for them and the slab. Atoms count as bonded within 1.22 times the sum of their covalent radii plus 0.1 Å, and hollows of different stacking aren't told apart. Wavenumbers are with the slab held still, so by the reduced mass the stretch of a bond to one of its atoms is too low, by up to about half where that atom is much the lighter.", "search": "The learned potential PET-MAD relaxed 40 starts, which were made by docking it at random sites. It then tried 16 changes to the lowest. Another learned potential relaxed 48 more starts. DFT relaxed 4 of the proposed structures.", "known_errors": ["Against 9 binding energies of H, O and small molecules on Ru, Rh and Ir, derived from measurements, the mean absolute error was 0.33 eV (29% of the mean size) in rev-vdW-DF2, 0.49 (43%) in r²SCAN+rVV10, 0.33 (29%) in optB88-vdW and 0.29 (25%) in RPBE. In rev-vdW-DF2, all of them were too strong. RPBE's error is mostly that of NH₃ and two alkanes, which it binds too weakly or not at all. In rev-vdW-DF2, 7 differences between them of over 0.2 eV (0.61 on average) were 25% off, and 100% had the right sign. So rev-vdW-DF2 missed our pass mark (0.2 eV and 25%, with differences under 50% off and 85% right in sign). Trends between faces are barely tested. No measured case had a halogen, a precursor or a large ligand, or was on Mo or a compound.", "No measured case had B, Si, P, a bare cluster or a C–C scission, and the error in an energy of formation grows with each atom.", "A random 75 early fragments were searched again, about three times as hard and from another seed. In rev-vdW-DF2 that found a state over 0.1 eV lower (3% of a mean formation energy) in 6 of them, by at most 0.8 eV. The larger ones among them had had about 50 to 65 starts on PET-MAD, where later ones have 112."], "formation_energy_eV": {"reaction": "BH3(g) + H2O(g) → BO* + 2.5 H2(g)", "rev-vdW-DF2": -1.89, "r²SCAN+rVV10": -1.9, "optB88-vdW": -1.89, "RPBE": -1.45, "range": "0.45 eV, 25% of their mean size (0.01 eV without RPBE)", "signs": "agree"}, "in_rev-vdW-DF2": {"bonded": "B to 3 Al and 1 Ru; O to 1 Al", "bonds_to_the_slab_Å": {"B1–Ru(s)": [1.95], "B1–Al(s)": [2.13, 2.52, 2.52], "O2–Al(s)": [2.0]}, "own_bonds_Å": {"B1–O2": 1.3}, "bader_charge_e": -0.93, "bader_charges_e": {"B1": 0.66, "O2": -1.59}, "work_function_eV": {"clean": 3.36, "with_it": 3.69}, "d_band_centre_of_the_bonded_atoms_when_clean_eV": -1.24, "largest_move_of_a_slab_atom_Å": 0.37, "poses_and_their_eV_above_it_on_the_structures_mesh": [["B to 3 Al and 1 Ru; O to 1 Al", 0.0], ["B to 4 Al and 1 Ru", 0.07], ["B to 2 Al; O to 1 Al", 0.15]], "structure_Å": "B1 0.00 0.00 1.02; O2 -0.19 0.92 1.92; Ru(s) 0.08 -0.38 -0.89; Al(s) -0.38 1.93 0.20; Al(s) 2.31 0.07 0.02; Al(s) -2.16 -0.84 0.01"}, "run_times": ["a search for a fragment's poses with the learned potential PET-MAD (86 atoms): 77 s on 16 vCPUs (AMD EPYC).", "relaxations with a learned potential, and not DFT (86 atoms): 7 s on one shared H100.", "rev-vdW-DF2 relaxation of a slab, 5 runs (84 to 86 atoms): 28 to 266 s each on 16 vCPUs (AMD EPYC, Intel Xeon).", "rev-vdW-DF2 single point on a slab, with a search for lower electronic states, 4 runs (84 to 86 atoms): 19 to 413 s each on 16 vCPUs (AMD EPYC, Intel Xeon).", "r²SCAN+rVV10 single point on a slab, with a search for lower electronic states, 2 runs (84 to 86 atoms): 89 to 103 s each on 16 vCPUs (AMD EPYC).", "optB88-vdW single point on a slab, with a search for lower electronic states, 2 runs (84 to 86 atoms): 42 to 98 s each on 16 vCPUs (AMD EPYC, Intel Xeon).", "RPBE single point on a slab, with a search for lower electronic states, 2 runs (84 to 86 atoms): 21 to 74 s each on 16 vCPUs (AMD EPYC, Intel Xeon).", "rev-vdW-DF2 force constants of an adsorbate by finite differences in the DFT code (86 atoms): 223 s on 16 vCPUs (AMD EPYC)."]}